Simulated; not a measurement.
{"formula": "FeNi2InN", "space_group": "P4/mmm", "property": "Bader charges", "method": {"name": "r²SCAN, with Bader's analysis of the density", "program": "our DFT code", "known_error": "In our tests on over 100 crystals, our DFT code's and VASP's mean charges of an element differed by 0.01 e in the median, and by about 0.3 e at most, in perchlorates, where our DFT code's match a calculation with all the electrons."}, "notes": ["A Bader charge is not an oxidation state: in a salt it's usually smaller, and in an alloy it also counts how the atoms share the space.", "Our own script averages the atoms' charges, and gives any maximum of the density on a bond between two like atoms of a non-metal or metalloid to those atoms.", "Electrons between the atoms, as in an electride, count as an atom's unless the density has a maximum there.", "The remaining notes are on the crystal's structure and ground state.", "r²SCAN can give a metal moments that are too large, or that the real one lacks, and can choose the wrong order."], "values": {"mean_charges_e": {"Fe": 0.6, "Ni": 0.2, "In": 0.35, "N": -1.34}, "mean_basin_volumes_Å3": {"Fe": 10.7, "Ni": 11.1, "In": 16.3, "N": 8.4}}, "structure": {"cell": {"a": 3.877, "c": 3.838}, "sites": [["Fe", "1a", 0, 0, 0], ["Ni", "2e", 0, 0.5, 0.5], ["In", "1c", 0.5, 0.5, 0], ["N", "1b", 0, 0, 0.5]], "relaxed_in": "r²SCAN", "starting_structure": "a calculated one from the Alexandria database"}, "ground_state": {"method": "r²SCAN", "program": "our DFT code", "energy_above_hull_meV_per_atom": 49, "magnetic_order": "ferromagnetic"}, "run_times": {"this_property": ["Our DFT code, r²SCAN single point with Bader charges (5 atoms, 1,568 k-points, spin-polarised): 49 s on 4 vCPUs (AMD EPYC)."]}}